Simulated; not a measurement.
{"formula": "ZrV(PO4)2", "space_group": "C2/m", "property": "effective masses", "method": {"name": "r²SCAN+U without spin–orbit coupling or phonons, as the bare bands' conductivity masses, averaged over each edge's carriers at 300 K", "program": "The DFT code and BoltzTraP2 26.3.1"}, "notes": ["A carrier's mass is the harmonic mean over directions.", "The distance to the next band is the least at one k-point, among the states within 0.1 eV of the edge.", "The masses are averaged over magnetic domains.", "The moments are held in their order, which a real crystal may have lost at 300 K. Another order, even of nearly the same energy, can halve or double a heavy mass.", "Values are capped at 50 mₑ. A heavier mass is only rough, and the interpolation's noise can make it far too light.", "These masses can depend strongly on the U, and with the same U two codes differed by a quarter in one of our tests. Real carriers in such a crystal may hop as small polarons, which are left out.", "The remaining notes are on the crystal's structure and ground state.", "In our tests on oxides, the gap in r²SCAN with a U missed measured ones by 0.5 eV on average, and was about as often too wide as too narrow.", "r²SCAN+U can choose the wrong magnetic order, or give one to a crystal that really has none."], "caution": "Some of these results are doubtful; see the notes after them.", "structure": {"cell": {"a": 8.161, "b": 5.363, "c": 6.537, "beta": 90.92}, "sites": [["Zr", "2a", 0, 0, 0], ["V", "2c", 0, 0, 0.5], ["P", "4i", 0.3502, 0, 0.7421], ["O", "4i", 0.2441, 0, 0.9347], ["O", "4i", 0.2528, 0, 0.5479], ["O", "8j", 0.0369, 0.2635, 0.2411]], "relaxed_in": "r²SCAN+U (U = 1 eV on V)", "starting_structure": "a calculated one from the Alexandria database"}, "values": {"electron_mass_mₑ": 2.7, "electron_masses_by_direction_mₑ": {"along b": 1.5, "along a": 3.4, "normal to the ab plane": 7.2}, "electron_density_of_states_mass_mₑ": 3.8, "effective_density_of_conduction_states_at_300_K_per_cm3": 1.9e+20, "distance_to_the_next_conduction_band_of_its_spin_eV": 0.29, "hole_mass_mₑ": 41, "hole_masses_by_direction_mₑ": {"along a": 20, "along b": 46, "along c": "over 50"}, "hole_density_of_states_mass_mₑ": 21, "effective_density_of_valence_states_at_300_K_per_cm3": 2.4e+21, "distance_to_the_next_valence_band_of_its_spin_eV": 0.14}, "ground_state": {"method": "r²SCAN+U", "program": "dft", "energy_above_hull_meV_per_atom": 44, "magnetic_order": "antiferromagnetic"}, "notes_on_the_results": {"notes": ["Holes: 20.5 mₑ along a, 45.7 along b and 560 along c, with a harmonic mean of 41.4. Their density-of-states mass, with all bands and valleys, is 21.0 mₑ. At the edge's own wavevector, the next band of its spin lies 0.20 eV lower. Among the states within 0.1 eV of the edge, that vertical distance falls to about 0.14 eV.", "The gap of these bands, 1.42 eV, is well under HSE06's, 2.39, but HSE06 can overstate the gaps of such compounds, so either may be the nearer.", "The magnetic cell is twice as large as the crystal's primitive cell. That folds the bands, so the next band can be the same one, brought from another wavevector."], "on_the_method": {"known_error": "We have no test on magnets or on bands as narrow as its holes', whose masses depend strongly on the functional and the U, and whose real carriers often hop as small polarons."}}, "run_times": {"this_property": ["r²SCAN+U single point with band energies, 5 runs (24 atoms, 150 k-points, spin-polarised): from 31 s (bands at 14 k-points) to 88 s (bands at 320 k-points) on 16 vCPUs, summing to 5.6 min.", "BoltzTraP2, band interpolation and Boltzmann transport (24 atoms, 8 bands, 379 irreducible k-points): 13 s on 4 vCPUs (AMD EPYC).", "Together these used 90 vCPU-minutes."]}}